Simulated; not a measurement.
{"formula": "BeAlSiO4(OH)", "space_group": "P2_1/c", "property": "the elastic constants, and the bulk, shear and Young's moduli", "method": {"name": "small strains, starting from the crystal as relaxed in MS2", "program": "VASP 6.6.1", "run_in": "MS2", "as_run": ["VASP strained the relaxed crystal, in MS2."], "in_general": "The cell is strained slightly along each independent direction, its atoms are relaxed, and the elastic constants are read from the stresses, in the ground state's own method and magnetic order. The moduli are Hill's means for a dense polycrystal at 0 K. They say how a perfect crystal gives at first, and nothing of when it yields or breaks. Our DFT code, VASP or ABINIT gives the forces and stresses, and our own scripts fit the constants to them. Outside our DFT code they also relax the atoms, and they correct VASP's stress for its cutoff."}, "notes": ["VASP strained the relaxed crystal, in MS2."], "caution": "Some of these results are doubtful; see the notes after them.", "structure": {"cell": {"a": 4.628, "b": 14.316, "c": 4.775, "beta": 100.24}, "sites": [["Be", "4e", 0.0429, 0.199, 0.3271], ["Al", "4e", 0.4577, 0.5551, 0.2485], ["H", "4e", 0.5119, 0.2042, 0.4781], ["Si", "4e", 0.0365, 0.6001, 0.6765], ["O", "4e", 0.027, 0.7002, 0.8431], ["O", "4e", 0.1519, 0.6231, 0.378], ["O", "4e", 0.2635, 0.5321, 0.8817], ["O", "4e", 0.2895, 0.0531, 0.8992], ["O", "4e", 0.3783, 0.1681, 0.3409]], "relaxed_in": "MS2", "starting_structure": "a measured one from the Crystallography Open Database"}, "values": {"bulk_modulus_in_GPa": null, "shear_modulus_in_GPa": null, "Young's_modulus_in_GPa": null}, "notes_on_the_results": {"notes": ["Stiffness: no reliable result. Two cells with opposite strains lie on average 0.06 meV per atom lower than they would if their stress were linear in the strain, so the stresses give no reliable elastic constants. That happens where the atoms are about to shift off their places, and any strain of that kind tips them.", "A linear fit to the stresses all the same gives, in GPa, C₁₁ = 292, C₁₂ = 87.2, C₁₃ = 104, C₂₂ = 258, C₂₃ = 80.3, C₃₃ = 324, C₄₄ = 106, C₅₅ = 112, C₆₆ = 82.0, C₁₅ = 16.8, C₂₅ = 16.4, C₃₅ = −9.9, C₄₆ = 12.7 (atoms relaxed under strains of about 1%, x along a and y in the plane of a and b). Hill's mean of those gives a bulk modulus of 156 GPa and a shear modulus of 98.6 GPa. These numbers may be far off, and don't count as results."]}, "run_times": {"this_calculation": ["The learned potential PET-OMat, finite-difference Hessian to precondition DFT's relaxation, 9 runs (36 atoms): 15 to 25 s each on 4 vCPUs (AMD EPYC), summing to 3.1 min.", "VASP, MS2 relaxation in a fixed cell for the elastic constants, 5 runs (36 atoms, 72 k-points): from 6.2 min (2 steps) to 17 min (5 steps) on 16 vCPUs (AMD EPYC), summing to 68 min.", "VASP, MS2 relaxation in a fixed cell for the elastic constants, 4 runs (36 atoms, 72 k-points): from 12 min (5 steps) to 26 min (7 steps) on 32 vCPUs (AMD EPYC), summing to 81 min.", "Together these used 62 vCPU-hours."]}}